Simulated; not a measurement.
{"formula": "Ba2LaNbO6", "space_group": "C2/m", "property": "point defect", "of": {"defect": "La on Nb's site"}, "method": {"name": "r²SCAN supercell at one k-point, searched from several starting structures in PBEsol, relaxed in VASP, given its energies by single points in our DFT code, corrected for its size, and set against HSE06's band edges", "program": "VASP 6.6.1 for the supercells' structures, with our DFT code for their energies, our DFT code for the band edges and the permittivity, and pydefect 0.10.1 for the correction", "known_error": "This sort of defect wasn't checked systematically, but donors' levels deeper than 0.1 eV were 0.4 eV from measured ones on average, and anion vacancies' 0.6 eV; formation energies were 0.5 eV off for Schottky and Frenkel pairs, nearly all in halides, and a like calculation of neutral oxygen vacancies was 0.8 eV off. All those tests but the oxygen vacancies' had VASP's energies for the supercells, and not our DFT code's. The cells weren't relaxed again in our DFT code, which would usually change the energies only slightly."}, "notes": ["Charges from +2 to −2 were calculated, in a supercell of 60 atoms whose images lie 10.5 Å apart. There, at one mean-value k-point, away from Γ, VASP relaxed 18 defect structures with PBEsol, and then, with r²SCAN, the best at each charge that the defect held. A relaxation stops, often at its first step in the second functional, once it is predicted to gain under 4 meV more in the first or 8 meV in the second, and that gain is counted. One that runs out of steps may have up to 50 meV left. The size correction (after Kumagai and Oba) uses a static permittivity of 35 to 61 by axis.", "Each charge's spin was chosen at a k-point that splits degenerate levels, and in PBEsol unless another came close there, so a higher one may be the true one. Only the nearest neighbours are listed, so longer bonds may be left out. In such a compound of Nb, HSE06's gap may be too wide as well as too narrow, and the levels' depths err with it. The edges' error also passes into the formation energies of charged states, and of those with a shallow or localised carrier.", "The remaining notes are on the crystal's structure and ground state.", "In a wide-gap oxide of Ti, V, Nb, Ta, Mo or W, the gap in r²SCAN is typically 0 to 15% below the measured edge of absorption, by our tests."], "caution": "Some of these results are doubtful; see the notes after them.", "structure": {"cell": {"a": 10.529, "b": 6.092, "c": 6.171, "beta": 125.13}, "sites": [["Ba", "4i", 0.2478, 0, 0.7407], ["La", "2a", 0, 0, 0], ["Nb", "2d", 0, 0.5, 0.5], ["O", "4i", 0.2738, 0, 0.2012], ["O", "8j", 0.0402, 0.2687, 0.3152]], "relaxed_in": "r²SCAN", "starting_structure": "a measured one from the Crystallography Open Database"}, "values": {"host_band_gap_eV": 4.58, "stable_charges": [-1, -2], "further_charges_may_be_stable": true, "transition_levels": [{"charges": "-1/-2", "above_valence_band_eV": 1.26, "below_conduction_band_eV": 3.32}], "formation_energy_with_fermi_level_at_valence_band_top_eV": {"-1": 4.29, "-2": 5.55}, "formation_energy_with_fermi_level_in_mid_gap_eV": 0.97, "growth_for_these_energies": {"favours_the_defect": "most", "chemical_potentials_from_elements_at_0_K_eV": {"La": -7.59, "Nb": -9.87}, "in_equilibrium_with": ["O₂ gas at 1000 K and 1 bar", "solid BaLa₂O₄ from the Materials Project", "solid Ba₆Nb₂O₁₁ (structure by analogy)"]}, "opposite_growth": {"chemical_potentials_from_elements_at_0_K_eV": {"La": -1.8, "Nb": 0.0}, "in_equilibrium_with": ["solid BaNbO₃ from the Materials Project"], "adds_to_formation_energy_eV": 4.08}, "unpaired_electrons": {"-1": 1, "-2": 0}}, "ground_state": {"method": "r²SCAN", "program": "our DFT code", "energy_above_hull_meV_per_atom": 0, "magnetic_order": "none"}, "notes_on_the_results": {"notes": ["Aligned by the mean electrostatic potential, HSE06's valence-band top lies 0.72 eV below r²SCAN's, and its conduction-band bottom 0.29 eV above r²SCAN's, whose gap is 3.58 eV with the supercell's settings. Unless it is said below, a deep level stays put while those edges move, so its depth changes by that edge's shift.", "The formation energies and levels are from single points in our DFT code with r²SCAN, at the same k-point, on the structures that VASP relaxed: the perfect cell's and the defect's at charges of +2, +1, 0, −1 and −2, and also as the trapped hole distorts it. The elements' energies are our DFT code's too, as the chemical potentials are. The structures, the spins, the orbitals that decide which states count and the relaxation that follows a capture are VASP's. So are r²SCAN's own gap and band edges above.", "At a charge of −2, it has 6 O at 2.33 Å, where Nb had 6 O at 2.01 Å. At a charge of −1, with one unpaired electron and 59% of the atoms' spin on four O, it has 6 O at 2.28 to 2.33 Å, where Nb had 6 O at 2.01 Å. At a charge of +1, with one unpaired electron and 54% of the atoms' spin on two O, it has 6 O at 2.23 to 2.42 Å, where Nb had 6 O at 2.01 Å, and 2 O atoms have moved 1.1 to 1.2 Å off their sites, and two O have formed a bond of 1.48 Å. At a charge of +2, with two unpaired electrons and 56% of the atoms' spin on four O, it has 6 O at 2.19 to 2.40 Å, where Nb had 6 O at 2.01 Å, and lies 0.3 Å off the site, and 2 O atoms have moved 1.1 to 1.2 Å off their sites, and two O have formed a bond of 1.47 Å.", "The following capture's numbers are only for information, and aren't settled, since the energy of one of its two charges isn't. At a charge of +1 the defect can capture an electron from the conduction-band bottom, which frees 3.28 eV. Its luminescence isn't settled, since with the atoms held the charge of 0 didn't stay on the defect, so these numbers are only for information. The atoms then move, and give 3.43 eV to phonons, which is more than that, so it gives off no light. Of that relaxation, 0.15 eV is the correction for the cell's size, mostly for the ions' polarisation beyond it. The motion and its forces are only those within the cell. By the forces that set off that motion, the phonons' mean energy is 10 meV, and so the Huang–Rhys factor is 336. The two states' parabolas cross 0.00 eV up, which is the classical barrier to capture without light. Any error in HSE06's gap passes into these energies. This capture is at the level (+1/0), 1.31 eV above the valence-band top and 3.28 eV below the conduction-band bottom. That isn't among the levels above, since the state at a charge of 0 misses being stable by 0.08 eV where it comes nearest. In that state, with two unpaired electrons and 73% of the atoms' spin on six O and one La, it has 6 O at 2.27 Å, where Nb had 6 O at 2.01 Å. The atoms' path between the two charges isn't known, so the phonons' energy, the Huang–Rhys factor and the barrier can't be trusted. The electron is taken from its band's edge, though by this method it first traps itself in this crystal, by 0.20 eV, which would lower the zero-phonon line by as much.", "At a charge of 0 at least one starting structure didn't settle, or rearranged the whole cell, and is left out. Where La has a partly filled d or f shell, its levels are less sure, since r²SCAN misplaces such a shell. The spin isn't settled, since with three unpaired electrons the charge of +1 lies only about 0.14 eV higher than with one.", "At a charge of +1, but for the move of the valence-band top to HSE06's, holes are bound hardly more deeply than in the perfect crystal, if at all, and may lie on the host. So that charge isn't counted. Whether a charge more positive than −1 is stable isn't known, since that turns on an energy that this method can't give.", "These numbers aren't settled, and are only for information. With the Fermi level at the valence-band top, the formation energy came out at 0.94 eV at a charge of +2, 1.84 eV at +1 and 3.15 eV at 0. Counted from the valence-band top, the runs put the level (+2/+1) at 0.90 eV and the level (+1/−1) at 1.23 eV.", "O₂ is taken as no richer than at 1000 K and 1 bar, and all else is at 0 K. With the Fermi level less than 1.80 eV below the conduction-band bottom its energy is below zero, so it would form until it had pushed the Fermi level back."]}, "run_times": {"this_property": ["Our DFT code, r²SCAN single point (10 atoms, 60 k-points): 10 s on 4 vCPUs (Intel Xeon).", "Our DFT code, HSE06 single point with band energies (10 atoms, 3×3×3 k-mesh, bands at 6 k-points): 24 s on 16 vCPUs (AMD EPYC).", "Our DFT code, r²SCAN single point with band energies (10 atoms, 5×5×5 k-mesh, bands at 4 k-points): 19 s on 4 vCPUs (Intel Xeon).", "Our DFT code, r²SCAN DFPT Γ-point phonons, permittivity and Born charges with their ground state (10 atoms, 60 k-points, further k-points of its own for the field's response): 18 s on 16 vCPUs (AMD EPYC).", "pydefect, finite-size charge corrections, 28 runs: 2 to 6 s each on 4 vCPUs, summing to 81 s.", "Our DFT code, r²SCAN single point, 7 runs (60 atoms, 1 k-point): from 17 s to 75 s (spin-polarised) on 4 vCPUs (Intel Xeon), summing to 4.9 min.", "Our DFT code, r²SCAN single point with band energies (10 atoms, 5×5×5 k-mesh, bands at 16 k-points): 14 s on 4 vCPUs (Intel Xeon).", "Its runs, timed or not, include those on the perfect crystal, and any on an element, but not those behind its hull of competing phases."]}}